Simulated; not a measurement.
{"formula": "CoAl6", "space_group": "Cmcm", "property": "relaxed structure and formation energy", "method": {"name": "r²SCAN", "program": "dft", "known_error": "On alloys and other crystals with few anions or none in our tests, it missed measured formation enthalpies by 0.05 eV per atom and volumes by 1.5% on average. Its competing phases and elements may have used one too. Put on one zero, their energies agreed within 0.13 meV per atom in nine of ten, but about one magnetic run in fifty ended in another state."}, "notes": ["A learned potential took the relaxation's first steps, and DFT finished it. No distortion of lower symmetry was looked for, except any that an order of spins or orbitals brings, so the crystal may be unstable against one.", "The hull is built from a list of measured and predicted phases of these elements, in the same method. Most of those were relaxed by a learned potential and then loosely by DFT, which in a few left the potential's cell as it was.", "In our tests the cohesive energies of 22 transition metals missed by 0.4 eV per atom on average, and a compound carries its elements' errors in proportion.", "The states at the Fermi level are averaged over about 0.1 eV.", "A label such as Al1 counts that element's sites, in the structure's order.", "The formation energy is relative to ferromagnetic fcc Co (lower in r²SCAN than its usual form) and fcc Al.", "Our list of phases has no other structure of this formula, so none was compared.", "r²SCAN puts the magnetic metals Cr, Fe and Co too low in energy beside many of their compounds, so one that has been made can seem unstable, most of all where that element is among its competing phases. In our tests, the formation energies of CoSb, Co₂P, Zr₂Co, HfCo₂, FeGe, FeSi and Cr₃Si lay about 0.1 to 0.2 eV per atom above measured ones, but those of Pt's alloys with Cr or Fe (CrPt₃, FePt, FePt₃ and Fe₃Pt) lay about as far below."], "structure": {"cell": {"a": 7.394, "b": 6.383, "c": 8.694}, "sites": [["Co", "4c", 0, 0.0365, 0.25], ["Al", "8e", 0.1792, 0, 0], ["Al", "8f", 0, 0.3538, 0.0997], ["Al", "8g", 0.1814, 0.7055, 0.25]], "relaxed_in": "r²SCAN", "before_relaxation": {"source": "a calculated one from the Alexandria database", "space_group": "Cmcm", "cell": {"a": 7.442, "b": 6.537, "c": 8.683}, "sites": [["Co", "4c", 0, 0.0357, 0.25], ["Al", "8e", 0.1799, 0, 0], ["Al", "8f", 0, 0.3512, 0.0972], ["Al", "8g", 0.1804, 0.7063, 0.25]]}}, "values": {"formation_energy_eV_per_atom": -0.164, "energy_above_hull_meV_per_atom": 59, "cohesive_energy_eV_per_atom": 3.92, "band_gap_eV": 0.0, "states_at_fermi_level_per_eV_per_atom": 0.42, "unenhanced_sommerfeld_coefficient_mJ_per_K2_per_mol_of_atoms": 1.0, "density_g_per_cm3": 3.57, "volume_Å3_per_atom": 14.65, "magnetic_order": "none", "dimensions_of_bonding": 3, "is_polar": false, "nearest_neighbours_Å": {"Co–Al": 2.41}, "neighbours": {"Co": "10 Al at 2.41 to 2.59 Å", "Al1": "2 Co at 2.56 Å and 9 Al at 2.65 to 2.87 Å", "Al2": "1 Co at 2.41 Å and 10 Al at 2.55 to 2.92 Å", "Al3": "2 Co at 2.50 and 2.59 Å and 9 Al at 2.68 to 2.92 Å"}, "lowest_mixture_of_other_formulas": [{"formula": "Co2Al9", "space_group": "P2_1/c", "share_of_atoms": 0.786, "formation_energy_eV_per_atom": -0.283, "structure_is_from": "the Materials Project"}, {"formula": "Al", "share_of_atoms": 0.214}], "energy_above_that_mixture_meV_per_atom": 59}, "notes_on_the_results": {"notes": ["The relaxed crystal is itself among the listed phases, one built by analogy with a form of FeAl₆.", "No lower state came from starting with parallel or opposed spins."]}, "run_times": {"relaxation_and_ground_state": ["The learned potential PET-OMat, first guess at the structure, which DFT may not use (14 atoms): 8 s on 4 vCPUs (Intel Xeon).", "r²SCAN single point, 9 runs: from 6 s (14 atoms, 144 k-points, light settings) to 27 s (28 atoms, 72 k-points, spin-polarised, light settings) on 4 vCPUs, summing to 2.6 min.", "r²SCAN single point (14 atoms, 500 k-points): 5 s on 16 vCPUs (Intel Xeon 6975P-C).", "r²SCAN relaxation (14 atoms, 192 k-points, 5 steps): 18 s on 4 vCPUs (Intel Xeon 6975P-C).", "r²SCAN single point with band energies (14 atoms, 216 k-points, bands at 215 k-points): 24 s on 4 vCPUs (AMD EPYC 9R45).", "Together these used 15 vCPU-minutes."]}}